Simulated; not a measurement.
{"formula": "RbLiB2Cl8", "space_group": "R-3", "property": "spin–orbit splittings at the band edges", "method": {"name": "r²SCAN with spin–orbit coupling", "program": "dft", "known_error": "In our tests on 11 semiconductors with no atom heavier than tellurium, r²SCAN's split-off energies were typically 5% under the measured ones (in Carrier and Wei, arXiv:cond-mat/0403409), while its gaps are usually too narrow, and its spin splittings have had only one test against measurement (Sakano et al., arXiv:1205.3005)."}, "notes": ["The bands, and so the gap, were made self-consistent with spin–orbit coupling, with no atom moved.", "The crystal has an inversion, which with time reversal keeps every level twofold, so no band's spins are split.", "Coordinates of k are in the reciprocal axes of the conventional cell.", "The remaining notes are on the crystal's structure and ground state.", "The gap of a halide in r²SCAN is typically 25 to 35% too narrow, by our tests."], "structure": {"cell": {"a": 6.008, "c": 26.659}, "sites": [["Rb", "3a", 0, 0, 0], ["Li", "3b", 0, 0, 0.5], ["B", "6c", 0, 0, 0.2478], ["Cl", "6c", 0, 0, 0.3174], ["Cl", "18f", 0.0004, 0.2944, 0.2255]], "relaxed_in": "r²SCAN", "starting_structure": "a calculated one from the Alexandria database"}, "values": {"r²SCAN_gap_without_the_coupling_eV": 6.77, "r²SCAN_gap_with_the_coupling_eV": 6.76, "valence_top_at": "Γ", "conduction_bottom_at": "near k = (0.34, 0.27, 0.85)", "valence_spin_splitting_meV": 0, "valence_spin_splitting_coefficient_α_eV_Å": 0, "conduction_spin_splitting_meV": 0, "conduction_spin_splitting_coefficient_α_eV_Å": 0}, "ground_state": {"method": "r²SCAN", "program": "dft", "energy_above_hull_meV_per_atom": 22, "magnetic_order": "none"}, "notes_on_the_results": {"notes": ["Without the coupling, neither edge is a threefold level that lies clear of the other bands, so no split-off energy is given."]}, "run_times": {"this_property": ["r²SCAN+SOC single point with band energies (12 atoms, 32 k-points, with a search for the band edges over many further k-points): 15 s on 16 vCPUs (Intel Xeon)."]}}